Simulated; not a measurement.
{"formula": "Sc5Pt2Au", "space_group": "Pbam", "property": "electric field gradients and quadrupole couplings", "method": {"name": "r²SCAN", "program": "dft", "known_error": "These runs use's own PAW data, which differ from the ground state's."}, "notes": ["The gradients are for atoms at rest. Vzz is the tensor's principal value of largest size. A coupling is the size of eQVzz/h, for the isotope's tabulated quadrupole moment Q (Stone, IAEA, INDC(NDS)-0833, 2021). A site's number counts its element's sites in the structure's order.", "Spin–orbit coupling is left out, which can move the gradients at and beside Pt and Au. In our tests it moved some heavy elements' by next to nothing, and Bi's in Bi₂Se₃ by over half.", "We haven't compared a gradient at Pt with measurement, so the known error doesn't cover it."], "caution": "Some of these results are doubtful; see the notes after them.", "structure": {"cell": {"a": 6.268, "b": 11.231, "c": 4.58}, "sites": [["Sc", "2a", 0, 0, 0], ["Sc", "4g", 0.1687, 0.2789, 0], ["Sc", "4h", 0.1718, 0.6061, 0.5], ["Pt", "4h", 0.0763, 0.8468, 0.5], ["Au", "2c", 0, 0.5, 0]], "relaxed_in": "r²SCAN", "starting_structure": "a calculated one from the Alexandria database"}, "values": {"sites": {"Sc1": {"Vzz_1e21_V_per_m2": 3.96, "asymmetry": 0.14, "isotope": "45Sc", "quadrupole_coupling_size_MHz": 21.1, "highest_NQR_line_MHz": 4.5}, "Sc2": {"Vzz_1e21_V_per_m2": 2.79, "asymmetry": 0.67, "isotope": "45Sc", "quadrupole_coupling_size_MHz": 14.8, "highest_NQR_line_MHz": 3.03}, "Sc3": {"Vzz_1e21_V_per_m2": 0.67, "asymmetry": 0.78, "isotope": "45Sc", "quadrupole_coupling_size_MHz": 3.57, "highest_NQR_line_MHz": 0.715}, "Pt": {"Vzz_1e21_V_per_m2": 31.3, "asymmetry": 0.96}, "Au": {"Vzz_1e21_V_per_m2": -20.5, "asymmetry": 0.43, "Vzz_axis": "at 73° to its shortest bond (to Sc)", "isotope": "197Au", "quadrupole_coupling_size_MHz": 272, "highest_NQR_line_MHz": 140}}}, "ground_state": {"method": "r²SCAN", "program": "dft", "energy_above_hull_meV_per_atom": 97, "magnetic_order": "none"}, "notes_on_the_results": {"notes": ["By Löwdin's projections in the DFT code, Au's d orbitals hold 9.53 electrons, and dxy + dx²−y² − (dxz + dyz)/2 − dz² is +0.01, with z along the axis of Vzz. These counts move charge from anions to cations, so they compare only between sites with like neighbours, and to about 0.03 electron. A positive imbalance makes Vzz more positive, but uneven p orbitals, which aren't counted, often outweigh it.", "The gradient at Pt is what is left of large parts that cancel.", "The gradient at Au is less sure than the known error says. Those of linear gold(I) were 11 to 38% too small, and those of square-planar gold(III) up to 1.9 mm/s off, most of all where the measured one is near zero.", "At Sc1, Sc2, Sc3 and Pt, a coarser mesh of k-points may change the gradient by up to a quarter, or by 0.04 × 10²¹ V/m² where it is small.", "Where the asymmetry is near 1, Vzz's sign and axis say little."]}, "run_times": {"this_property": ["r²SCAN single point with electric field gradients (16 atoms, 560 k-points): 2.9 min on 4 vCPUs (Intel Xeon).", "r²SCAN single point with electric field gradients on a coarser k-mesh as a check (16 atoms, 288 k-points): 49 s on 4 vCPUs (Intel Xeon).", "r²SCAN single point (16 atoms, 288 k-points): 42 s on 16 vCPUs (Intel Xeon).", "Together these used 26 vCPU-minutes."]}}